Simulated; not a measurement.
{"formula": "BaHgS2", "space_group": "Pmc2_1", "property": "relaxed structure and ground state", "method": {"name": "optB86b-vdW", "program": "VASP 6.6.1", "in_general": "The crystal is relaxed with density functional theory in VASP, a plane-wave PAW code, using optB86b-vdW, a nonlocal van der Waals functional, with spin. DFT starts from a learned potential's guess (PET-MAD or PET-OMat) where that lies near the starting structure, and from the starting structure too where the guess goes far. A few collinear magnetic orders are tried wherever a moment survives, and the relaxation keeps the starting symmetry unless such an order lowers it. All this is at 0 K, for perfectly ordered crystals, without zero-point energy, spin–orbit coupling or a Hubbard U. VASP gives the energies, forces and stresses, and our own optimiser moves the atoms and the cell, with the stress corrected for the finite cutoff."}, "structure": {"cell": {"a": 4.215, "b": 14.362, "c": 7.326}, "sites": [["Ba", "2a", 0, 0.1016, 0], ["Ba", "2a", 0, 0.3912, 0.3237], ["Hg", "2b", 0.5, 0.1428, 0.5033], ["Hg", "2b", 0.5, 0.3525, 0.8419], ["S", "2a", 0, 0.2254, 0.6197], ["S", "2b", 0.5, 0.0155, 0.2736], ["S", "2b", 0.5, 0.2611, 0.1114], ["S", "2b", 0.5, 0.47, 0.6145]], "relaxed_in": "optB86b-vdW", "starting_structure": "a measured one from the Crystallography Open Database", "before_relaxation": {"space_group": "Pmc2_1", "cell": {"a": 4.217, "b": 14.409, "c": 7.335}, "sites": [["Ba", "2a", 0, 0.102, 0], ["Ba", "2a", 0, 0.391, 0.3233], ["Hg", "2b", 0.5, 0.1409, 0.5019], ["Hg", "2b", 0.5, 0.351, 0.8359], ["S", "2a", 0, 0.222, 0.6129], ["S", "2b", 0.5, 0.0164, 0.2757], ["S", "2b", 0.5, 0.2628, 0.1047], ["S", "2b", 0.5, 0.4682, 0.6138]]}}, "values": {"volume_Å3_per_atom": 27.72, "density_g_per_cm3": 6.02, "formation_energy_eV_per_atom": -1.268, "band_gap_eV": 1.14, "least_direct_gap_eV": 1.19, "magnetic_order": "none"}, "measured": ["Measured at an unlisted temperature: a = 4.217 Å, b = 14.409 Å and c = 7.335 Å (Wu et al., Inorganic Chemistry, 2015; COD 4342638). The relaxed volume is 0.5% smaller. In the measured cell, the relaxed fractional coordinates put every atom within 0.06 Å of its measured place."], "notes_on_the_results": {"notes": ["Relaxed BaHgS₂: space group Pmc2_1, 16 atoms in the primitive cell, 27.72 Å³ per atom, 6.02 g/cm³", "Neighbours: Ba1 has 7 S at 3.16 to 3.31 Å. Ba2 has 7 S (2 at 3.20, 3 at 3.22 and 2 at 3.28 Å). Hg1 has 4 S (1 at 2.49, 2 at 2.56 and 1 at 3.01 Å) [HgS₄, with angles of 84, 98, 111 and 124°; 1 more S at 3.34 Å]. Hg2 has 5 S (2 at 2.37, 2 at 3.23 and 1 at 3.24 Å, the nearest two 168° apart). S1 has 4 Hg (2 at 2.56 and 2 at 3.23 Å, the nearest two 111° apart) and 2 Ba at 3.22 and 3.31 Å. S2 and S4 have 2 Hg (1 at 2.37 to 2.49 and 1 at 3.01 to 3.24 Å) and 4 Ba at 3.16 to 3.28 Å. S3 has 1 Hg at 2.37 Å and 4 Ba at 3.22 Å. The shortest Hg–Hg distance is 3.90 Å.", "Formation energy: −1.268 eV per atom, from bcc Ba (space group Im-3m), β-Hg (space group I4/mmm; optB86b-vdW puts this form 20 meV per atom lower than α-Hg) and orthorhombic S₈ (space group Fddd).", "Magnetism: no moments survive from a start with parallel spins.", "Band gap (optB86b-vdW): 1.14 eV, indirect, from a point near k = (0.05, 0, 0) to the zone-boundary point k = (0, 0.5, 0). At their nearest, the two edges' k-points lie 0.23 Å⁻¹ apart. The least direct gap is 1.19 eV, at the zone-boundary point k = (0, 0.5, 0). Here k is in the reciprocal axes of the conventional cell."]}, "run_times": {"this_calculation": ["VASP, optB86b-vdW single point, 2 runs (16 atoms): 78 s (12 k-points, spin-polarised, light settings) and 2.1 min (60 k-points) on 32 vCPUs (AMD EPYC).", "The learned potential PET-OMat, finite-difference Hessian to precondition DFT's relaxation (16 atoms): 7 s on 4 vCPUs (AMD EPYC).", "VASP, optB86b-vdW relaxation (16 atoms, 12 k-points, 4 steps): 2.6 min on 32 vCPUs (AMD EPYC).", "VASP, optB86b-vdW single point with band energies (16 atoms, 24 k-points, bands at 59 k-points): 3.3 min on 32 vCPUs (Intel Xeon).", "Together these used 5.0 vCPU-hours."]}}